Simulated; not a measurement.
{"formula": "MnCo", "space_group": "R-3m", "property": "magnetic ground state among collinear orders", "method": {"name": "r²SCAN", "program": "dft", "known_error": "On metals of V to Ni other than oxides and halides in our tests, it told rightly whether a magnet has a net moment or is an antiferromagnet in 82 of 96, made strong magnets' net moments 14% too large on average, and gave moments to 13 of 22 that have no magnetic order. Its competing phases and elements may have used any of our builds. Put on one zero, their energies agreed within 0.13 meV per atom in nine of ten, but about one magnetic run in fifty ended in another state."}, "notes": ["The moments are spins alone, and a site's is that within a sphere whose radius is about 0.4 of its atom's shortest bond.", "r²SCAN puts the magnetic metals Cr, Fe and Co too low in energy beside many of their compounds, so one that has been made can seem unstable, most of all where that element is among its competing phases.", "Plain r²SCAN's moments in the antiferromagnetic metals that we tested were about right where the measured ones are large, but 1 to 2 μB too high where those are about 2 μB or less. Plain r²SCAN also gives moments, small or large, to many metals that have no magnetic order.", "r²SCAN's large moments on Mn made several metals' volumes over 5% too large in our tests."], "caution": "Some of these results are doubtful; see the notes after them.", "values": {"magnetic_order": "antiferromagnetic", "kind_of_order_is_decided_in_this_method": true, "net_moment_μB_per_formula_unit": 0.0, "site_moments_μB": {"Mn": [3.48, -3.48], "Co": [2.04, -2.04]}, "list_of_orders": [{"order": "the ground state's order (spins opposed in none of the Co–Co pairs at 2.47 Å, none of the Co–Mn pairs at 2.53 Å and all of the Mn–Mn pairs at 2.64 Å)", "energy_meV_per_magnetic_atom": -102}, {"order": "parallel spins", "energy_meV_per_magnetic_atom": 0}, {"order": "spins opposed in all of the Co–Co pairs at 2.47 Å, none of the Co–Mn pairs at 2.53 Å and all of the Mn–Mn pairs at 2.64 Å", "energy_meV_per_magnetic_atom": 3.7}, {"order": "Co opposed to Mn (spins opposed in none of the Co–Co pairs at 2.47 Å, all of the Co–Mn pairs at 2.53 Å and none of the Mn–Mn pairs at 2.64 Å)", "energy_meV_per_magnetic_atom": 130}]}, "structure": {"cell": {"a": 2.701, "c": 24.039}, "sites": [["Mn", "6c", 0, 0, 0.1225], ["Co", "6c", 0, 0, 0.3731]], "relaxed_in": "r²SCAN", "starting_structure": "a calculated one from the Alexandria database"}, "ground_state": {"method": "r²SCAN", "program": "dft", "energy_above_hull_meV_per_atom": 267}, "notes_on_the_results": {"notes": ["By their coarse meshes of k-points, the list's energies can be several meV off.", "Another structure of this formula, one from the Materials Project in space group Pm-3m, lies 197 meV per atom below the crystal.", "Spins are parallel out to 2.53 Å, and opposed in all of the Mn–Mn pairs at 2.64 Å and in none of the Co–Co pairs at 2.70 Å.", "This is the lowest state found from 30 collinear starts. The list's distances and energies, per Mn or Co atom, are from rougher runs with fewer k-points, on one structure close to the final one. With the two compared states relaxed and with the full k-points, this state lies 68 meV per Mn or Co atom below parallel spins. The list leaves out further states, from +48 up."]}}